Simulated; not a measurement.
{"fragment": "COH", "formula": "CHO", "face": "Rh(211)", "about": "Part of a network of reactions for the thermal atomic layer deposition of Rh on itself. The slab was cut from the crystal at rev-vdW-DF2's lattice (a = 3.811 Å), and is 8.4 Å thick, with its lowest 50% of atoms held. It has (111) terraces three atoms wide, between (100) steps. In rev-vdW-DF2's tests of this slab with Cl, CO and an adatom, a finer k-mesh than the energies' moved an energy of adsorption by up to 0.02 eV (1.3%), a wider cell (where the site was the same) by 0.006 eV (0.4%), and more held layers by 0.03 eV (1.7%), where the percentages are of those energies' mean size. The clean slab has no moment in rev-vdW-DF2, but r²SCAN+rVV10 has a magnetic state that is 2 meV an atom lower, which isn't used.", "method": "Plane-wave PAW DFT. rev-vdW-DF2 made the structures and vibrations, from starts that learned potentials proposed, and r²SCAN+rVV10, optB88-vdW and RPBE are single points on those structures. optB88-vdW is close kin to rev-vdW-DF2, so their agreement shows little, and RPBE has no dispersion, so it binds large fragments too weakly. A star marks what is adsorbed. Each fragment is alone in its cell on a clean face, where a film that grows is crowded and rough. Energies are electronic, with no zero-point energy unless they say so. The slab is Rh72, with its lowest 36 atoms held, in a cell of 1.07 nm² by 25 Å, with a dipole correction. Its k-mesh is 2×2 shifted for structures and 3×3 for energies, which are extrapolated from a Gaussian smearing of 0.2 eV. Each energy had a search for lower electronic states. rev-vdW-DF2's also tested for a magnet, and the other methods have spin only where it found one. Free molecules and solids were relaxed in rev-vdW-DF2 too, in cells and meshes of their own, and each method has one cutoff for them and the slab. Atoms count as bonded within 1.22 times the sum of their covalent radii plus 0.1 Å, and hollows of different stacking aren't told apart. Wavenumbers are with the slab held still, so by the reduced mass the stretch of a bond to one of its atoms is too low, by up to about half where that atom is much the lighter.", "search": "The learned potential PET-MAD relaxed 40 starts, which were made by docking it at random sites. It then tried 16 changes to the lowest. Another learned potential relaxed 96 more starts. DFT relaxed 5 of the proposed structures.", "known_errors": ["Against 9 binding energies of H, O and small molecules on Ru, Rh and Ir, derived from measurements, the mean absolute error was 0.33 eV (29% of the mean size) in rev-vdW-DF2, 0.49 (43%) in r²SCAN+rVV10, 0.33 (29%) in optB88-vdW and 0.29 (25%) in RPBE. In rev-vdW-DF2, all of them were too strong. RPBE's error is mostly that of NH₃ and two alkanes, which it binds too weakly or not at all. In rev-vdW-DF2, 7 differences between them of over 0.2 eV (0.61 on average) were 25% off, and 100% had the right sign. So rev-vdW-DF2 missed our pass mark (0.2 eV and 25%, with differences under 50% off and 85% right in sign). Trends between faces are barely tested. No measured case had a halogen, a precursor or a large ligand, or was on Mo or a compound.", "A random 75 early fragments were searched again, about three times as hard and from another seed. In rev-vdW-DF2 that found a state over 0.1 eV lower (3% of a mean formation energy) in 6 of them, by at most 0.8 eV. The larger ones among them had had about 50 to 65 starts on PET-MAD, where later ones have 112."], "formation_energy_eV": {"reaction": "CH4(g) + H2O(g) → COH* + 2.5 H2(g)", "rev-vdW-DF2": 0.9, "r²SCAN+rVV10": 0.97, "optB88-vdW": 0.95, "RPBE": 1.5, "range": "0.60 eV, 56% of their mean size (0.07 eV without RPBE)", "signs": "agree"}, "in_rev-vdW-DF2": {"bonded": "C to 3 Rh", "bonds_to_the_slab_Å": {"C1–Rh(s)": [1.98, 1.99, 1.99]}, "own_bonds_Å": {"C1–O2": 1.34, "O2–H3": 0.98}, "bader_charge_e": -0.2, "bader_charges_e": {"C1": 0.29, "O2": -1.08, "H3": 0.58}, "work_function_eV": {"clean": 5.15, "with_it": 4.99}, "d_band_centre_of_the_bonded_atoms_when_clean_eV": -1.69, "largest_move_of_a_slab_atom_Å": 0.1, "wavenumbers_cm-1": "75 150 153 375 453 475 1088 1213 3541", "poses_and_their_eV_above_it_on_the_structures_mesh": [["C to 3 Rh", 0.0], ["C to 3 Rh", 0.02], ["C to 3 Rh", 0.07], ["C to 4 Rh", 0.08], ["C to 2 Rh", 0.31]], "structure_Å": "C1 0.00 0.00 0.96; O2 -0.23 -0.29 2.25; H3 -0.43 -1.25 2.35; Rh(s) -0.73 -0.90 -0.65; Rh(s) 1.78 -0.05 0.07; Rh(s) -0.39 1.72 0.08"}, "run_times": ["a search for a fragment's poses with the learned potential PET-MAD (75 atoms): 300 s on 16 vCPUs (Intel Xeon).", "relaxations with a learned potential, and not DFT (75 atoms): 13 s on one shared H100.", "rev-vdW-DF2 relaxation of a slab, 6 runs (72 to 75 atoms): 34 to 217 s each on 16 vCPUs (AMD EPYC, Intel Xeon).", "rev-vdW-DF2 single point on a slab, with a search for lower electronic states, 3 runs (72 to 75 atoms): 25 to 586 s each on 16 vCPUs (AMD EPYC, Intel Xeon).", "r²SCAN+rVV10 single point on a slab, with a search for lower electronic states, 2 runs (72 to 75 atoms): 122 to 334 s each on 16 vCPUs (AMD EPYC, Intel Xeon).", "optB88-vdW single point on a slab, with a search for lower electronic states, 2 runs (72 to 75 atoms): 38 to 77 s each on 16 vCPUs (AMD EPYC, Intel Xeon).", "RPBE single point on a slab, with a search for lower electronic states, 2 runs (72 to 75 atoms): 29 to 91 s each on 16 vCPUs (AMD EPYC).", "rev-vdW-DF2 force constants of an adsorbate by finite differences in the DFT code (75 atoms): 306 s on 16 vCPUs (AMD EPYC)."]}